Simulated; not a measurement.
{"formula": "Fe(SO4)(OH)", "space_group": "C2/c", "property": "band gap", "method": {"name": "HSE06, without phonons or spin–orbit coupling", "program": "dft", "known_error": "In our tests on 44 magnetic insulators of 3d metals, HSE06 missed the measured gap, mostly an edge of absorption, by 0.7 eV on average, and was usually too wide."}, "notes": ["Whether the gap is direct is judged in the zone of the magnetic cell, which is twice as large as the crystal's primitive cell and folds its bands.", "Excitations within a partly filled d shell can absorb light far below this gap.", "The remaining notes are on the crystal's structure and ground state.", "r²SCAN+U can choose the wrong magnetic order, or give one to a crystal that really has none."], "structure": {"cell": {"a": 7.431, "b": 7.178, "c": 7.372, "beta": 119.78}, "sites": [["Fe", "4a", 0, 0, 0], ["H", "4e", 0, 0.2289, 0.25], ["S", "4e", 0, 0.6166, 0.25], ["O", "4e", 0, 0.0938, 0.25], ["O", "8f", 0.0026, 0.2657, 0.9159], ["O", "8f", 0.1818, 0.4929, 0.3398]], "relaxed_in": "r²SCAN+U (U = 2.5 eV on Fe)", "starting_structure": "a calculated one from the Open Quantum Materials Database"}, "values": {"band_gap_eV": 3.8, "gap_type": "indirect", "least_direct_gap_eV": 3.86, "sizes_of_the_largest_moments_within_atomic_spheres_μB": {"Fe": 4.07}}, "measured": ["Measured on FeOHSO4 (Pnma): ordered moment 4.55 μB (for Fe, 4.2 K, neutron powder diffraction)."], "ground_state": {"method": "r²SCAN+U", "program": "dft", "energy_above_hull_meV_per_atom": 0, "band_gap_eV": 2.71, "magnetic_order": "antiferromagnetic"}, "run_times": {"this_property": ["HSE06 single point with band energies (32 atoms, 3×3×3 k-mesh, bands at 9 k-points, spin-polarised): 84 s on 16 vCPUs (AMD EPYC)."]}}